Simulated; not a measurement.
{"formula": "TaNb3S6", "space_group": "P6_322", "property": "electric field gradients and quadrupole couplings", "method": {"name": "r²SCAN", "program": "dft", "known_error": "In our tests on 74 crystals, none a known magnet or with a U, 83 quadrupole couplings lay typically 10% from the measured ones, but small ones can be far off, and in four salts with nearly degenerate d orbitals Fe's Mössbauer splittings were mostly 1.6 to 3 times too large."}, "notes": ["The gradients are for atoms at rest. Vzz is the tensor's principal value of largest size. A coupling is the size of eQVzz/h, for the isotope's tabulated quadrupole moment Q (Stone, IAEA, INDC(NDS)-0833, 2021). A site's number counts its element's sites in the structure's order.", "Spin–orbit coupling is left out, which can move the gradients at and beside Ta. In our tests it moved some heavy elements' by next to nothing, and Bi's in Bi₂Se₃ by over half.", "The gradients are those of the magnetic state, whose order, uneven filling of the orbitals or slight distortion can give a site a gradient or an asymmetry that the structure's symmetry forbids. Where it makes a site's atoms differ, the largest is given. An NQR line leaves out the hyperfine field of that order, which would split it.", "The remaining notes are on the crystal's structure and ground state.", "The magnetic orders were compared without spin–orbit coupling, which is strong on Ta, and can change which is lowest.", "r²SCAN can choose the wrong magnetic order, or give one to a crystal that really has none."], "caution": "The crystal's structure or ground state is in some doubt; see the notes after the results.", "values": {"sites": {"Ta": {"Vzz_1e21_V_per_m2": -4.97, "asymmetry": 0.0, "isotope": "181Ta", "quadrupole_coupling_size_MHz": 381, "highest_NQR_line_MHz": 81.6}, "Nb1": {"Vzz_1e21_V_per_m2": -3.39, "asymmetry": 0.0, "Vzz_axis": "along c", "isotope": "93Nb", "quadrupole_coupling_size_MHz": 26.2, "highest_NQR_line_MHz": 4.37}, "Nb2": {"Vzz_1e21_V_per_m2": -3.91, "asymmetry": 0.0, "Vzz_axis": "along c", "isotope": "93Nb", "quadrupole_coupling_size_MHz": 30.2, "highest_NQR_line_MHz": 5.04}, "S": {"Vzz_1e21_V_per_m2": 2.01, "asymmetry": 0.09, "isotope": "33S", "quadrupole_coupling_size_MHz": 3.38, "highest_NQR_line_MHz": 1.69}}}, "structure": {"cell": {"a": 5.801, "c": 12.583}, "sites": [["Ta", "2c", "1/3", "2/3", 0.25], ["Nb", "2a", 0, 0, 0], ["Nb", "4f", "1/3", "2/3", 0.5028], ["S", "12i", -0.0027, 0.3315, 0.6252]], "relaxed_in": "r²SCAN", "starting_structure": "a guess, made by putting other elements into another crystal's structure, and relaxing or resizing it with learned potentials"}, "ground_state": {"method": "r²SCAN", "program": "dft", "energy_above_hull_meV_per_atom": 41, "magnetic_order": "antiferromagnetic"}, "notes_on_the_results": {"notes": ["By Löwdin's projections, Nb1's d orbitals hold 4.23 electrons, and dxy + dx²−y² − (dxz + dyz)/2 − dz² is +0.04, with z along the axis of Vzz; Nb2's d orbitals hold 4.21 electrons, and dxy + dx²−y² − (dxz + dyz)/2 − dz² is +0.02, with z along the axis of Vzz. These counts move charge from anions to cations, so they compare only between sites with like neighbours, and to about 0.03 electron. A positive imbalance makes Vzz more positive, but uneven p orbitals, which aren't counted, often outweigh it.", "The remaining notes are on the crystal's structure and ground state.", "Without a U, the gap in r²SCAN of a compound with moments on an open d shell can be several times too narrow."]}, "run_times": {"this_property": ["r²SCAN single point with electric field gradients (20 atoms, 147 k-points, spin-polarised): 30 s on 16 vCPUs (AMD EPYC).", "r²SCAN single point (20 atoms, 147 k-points, spin-polarised): 36 s on 16 vCPUs (AMD EPYC).", "Together these used 18 vCPU-minutes."]}}